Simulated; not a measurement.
{"formula": "Ca2PdScO6", "space_group": "P2_1/c", "property": "relaxed structure and formation energy", "method": {"name": "r²SCAN", "program": "dft", "known_error": "On oxides and halides in our tests, it missed measured formation enthalpies by 0.07 eV per atom and volumes by 1% on average. Its competing phases and elements may have used one too. Put on one zero, their energies agreed within 0.13 meV per atom in nine of ten, but about one magnetic run in fifty ended in another state."}, "notes": ["A learned potential took the relaxation's first steps, and DFT finished it. No distortion of lower symmetry was looked for, except any that an order of spins or orbitals brings, so the crystal may be unstable against one.", "The hull is built from a list of measured and predicted phases of these elements, in the same method. Most of those were relaxed by a learned potential and then loosely by DFT, which in a few left the potential's cell as it was.", "In our tests the cohesive energies of 22 transition metals missed by 0.4 eV per atom on average, and a compound carries its elements' errors in proportion.", "The states at the Fermi level are averaged over about 0.1 eV.", "A label such as O1 counts that element's sites, in the structure's order.", "Our list of phases has no other structure of this formula, so none was compared.", "Without a U, r²SCAN can turn an insulating oxide or halide with moments into a metal.", "r²SCAN can give a metal moments that are too large, or that the real one lacks, and can choose the wrong order."], "values": {"formation_energy_eV_per_atom": -2.408, "energy_above_hull_meV_per_atom": 58, "cohesive_energy_eV_per_atom": 5.34, "band_gap_eV": 0.0, "states_at_fermi_level_per_eV_per_atom": 0.47, "unenhanced_sommerfeld_coefficient_mJ_per_K2_per_mol_of_atoms": 1.1, "density_g_per_cm3": 4.59, "volume_Å3_per_atom": 11.84, "magnetic_order": "ferromagnetic", "kind_of_order_is_decided_in_this_method": true, "net_moment_μB_per_formula_unit": 1.0, "dimensions_of_bonding": 3, "is_polar": false, "nearest_neighbours_Å": {"Pd–O": 1.97, "Sc–O": 2.06, "Ca–O": 2.33}, "neighbours": {"Ca": "8 O at 2.33 to 2.75 Å [1 more O at 3.20 Å]", "Pd": "6 O (4 at 1.97 and 2 at 1.98 Å) [PdO₆ octahedron]", "Sc": "6 O (2 at 2.06, 2 at 2.07 and 2 at 2.09 Å) [ScO₆ octahedron]", "O1": "1 Pd at 1.97 Å, 1 Sc at 2.09 Å (Pd–O–Sc 148°) and 3 Ca (1 at 2.36, 1 at 2.58 and 1 at 2.72 Å)", "O2": "1 Pd at 1.98 Å, 1 Sc at 2.07 Å (Pd–O–Sc 149°) and 3 Ca (1 at 2.35, 1 at 2.58 and 1 at 2.75 Å)", "O3": "1 Pd at 1.97 Å, 1 Sc at 2.06 Å (Pd–O–Sc 148°) and 2 Ca at 2.33 and 2.40 Å"}, "shortest_distances_of_other_pairs_Å": {"Ca–Pd": 3.16, "Ca–Sc": 3.16, "Ca–Ca": 3.8, "Pd–Sc": 3.88}, "lowest_mixture_of_other_formulas": [{"formula": "Ca2PdO4", "space_group": "Pbam", "share_of_atoms": 0.35, "formation_energy_eV_per_atom": -2.14, "structure_is_from": "OQMD"}, {"formula": "CaSc2O4", "space_group": "Pnma", "share_of_atoms": 0.35, "formation_energy_eV_per_atom": -3.692, "structure_is_from": "the Materials Project"}, {"formula": "CaPdO3", "space_group": "P2_1/m", "share_of_atoms": 0.25, "formation_energy_eV_per_atom": -1.692, "structure_is_by_analogy": true}, {"formula": "O2", "space_group": "C2/m", "share_of_atoms": 0.05, "formation_energy_eV_per_atom": -0.028, "structure_is_from": "the Materials Project"}], "energy_above_that_mixture_meV_per_atom": 58}, "structure": {"cell": {"a": 5.443, "b": 5.607, "c": 9.448, "beta": 124.8}, "sites": [["Ca", "4e", 0.2357, 0.0559, 0.75], ["Pd", "2a", 0, 0, 0], ["Sc", "2d", 0.5, 0, 0.5], ["O", "4e", 0.1408, 0.2094, 0.449], ["O", "4e", 0.2426, 0.6977, 0.45], ["O", "4e", 0.3394, 0.0299, 0.2431]], "relaxed_in": "r²SCAN", "before_relaxation": {"source": "a calculated one from the Alexandria database", "space_group": "P2_1/c", "cell": {"a": 5.504, "b": 5.676, "c": 9.558, "beta": 124.77}, "sites": [["Ca", "4e", 0.2355, 0.0565, 0.7498], ["Pd", "2a", 0, 0, 0], ["Sc", "2d", 0.5, 0, 0.5], ["O", "4e", 0.1395, 0.2067, 0.4477], ["O", "4e", 0.2434, 0.6977, 0.4483], ["O", "4e", 0.3436, 0.0326, 0.2443]]}}, "notes_on_the_results": {"notes": ["Through its 8 O, Ca shares faces with 1 Pd and 1 Sc, edges with 4 Ca, 2 Pd and 2 Sc, and corners with 6 Ca, 1 Pd and 1 Sc. Through its 6 O, Pd shares faces with 2 Ca, edges with 4 Ca, and corners with 2 Ca and 6 Sc. Through its 6 O, Sc shares faces with 2 Ca, edges with 4 Ca, and corners with 2 Ca and 6 Pd.", "The formation energy is relative to fcc Ca, fcc Pd (ferromagnetic in r²SCAN, unlike the real metal; the moments lower that metal by about 10 meV per Pd atom), hcp Sc (ferromagnetic in r²SCAN, unlike the real metal; the moments lower that metal by about 40 meV per Sc atom) and O₂ molecules."]}, "run_times": {"relaxation_and_ground_state": ["The learned potential PET-MAD, first guess at the structure, which DFT may not use (20 atoms): 11 s on 4 vCPUs (Intel Xeon).", "r²SCAN single point (20 atoms, 36 k-points, spin-polarised): 15 s on 4 vCPUs (AMD EPYC).", "r²SCAN single point, 17 runs: from 8 s (20 atoms, 120 k-points, light settings) to 3.5 min (80 atoms, 120 k-points, spin-polarised) on 16 vCPUs (AMD EPYC), summing to 12 min.", "r²SCAN relaxation, 5 runs (spin-polarised): from 27 s (20 atoms, 168 k-points, 5 steps) to 2.5 min (40 atoms, 240 k-points, 2 steps) on 16 vCPUs (AMD EPYC), summing to 9.1 min.", "r²SCAN single point (40 atoms, 54 k-points, spin-polarised, light settings): 44 s on 16 vCPUs (AMD EPYC).", "r²SCAN single point with band energies, 3 runs (20 atoms, 480 k-points, spin-polarised): from 34 s (bands at 15 k-points) to 69 s (bands at 272 k-points) on 16 vCPUs (AMD EPYC), summing to 2.6 min.", "Together these used 6.4 vCPU-hours."]}}